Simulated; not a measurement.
{"formula": "SrLaAgTeS2", "space_group": "Cmcm", "property": "band gap", "method": {"name": "HSE06, without phonons or spin–orbit coupling, but for the values that name the coupling", "program": "dft", "known_error": "In our tests on 80 compounds of Cu or Ag, HSE06 missed the measured gap by 0.35 eV on average, and was usually too narrow."}, "notes": ["The change that spin–orbit coupling makes to the gap is from HSE06 made self-consistent with it.", "Coordinates of k are in the reciprocal axes of the conventional cell."], "values": {"band_gap_eV": 1.85, "gap_type": "direct", "valence_top_at": "zone-boundary point k = (0, 1, 0)", "conduction_bottom_at": "zone-boundary point k = (0, 1, 0)", "least_direct_gap_eV": 1.85, "band_gap_with_spin_orbit_eV": 1.78, "least_direct_gap_with_spin_orbit_eV": 1.78}, "structure": {"cell": {"a": 4.2, "b": 14.276, "c": 11.504}, "sites": [["Ag", "4c", 0, 0.4872, 0.25], ["Sr", "4c", 0, 0.7898, 0.25], ["La", "4a", 0, 0, 0], ["Te", "4c", 0, 0.1123, 0.25], ["S", "8f", 0, 0.3748, 0.0802]], "relaxed_in": "r²SCAN+rVV10", "starting_structure": "a calculated one from the Open Quantum Materials Database"}, "ground_state": {"method": "r²SCAN+rVV10", "program": "dft", "energy_above_hull_meV_per_atom": 128, "band_gap_eV": 1.48, "band_gap_with_spin_orbit_eV": 1.42, "magnetic_order": "none"}, "run_times": {"this_property": ["HSE06 single point with band energies, 2 runs (12 atoms): 14 s (12 k-points, bands at 1 k-point) and 38 s (81 k-points, bands at 4 k-points) on 16 vCPUs (AMD EPYC).", "HSE06+SOC single point with band energies (12 atoms, 12 k-points, bands at 1 k-point): 65 s on 16 vCPUs (AMD EPYC).", "Together these used 31 vCPU-minutes."]}}